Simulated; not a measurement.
{"step": "CH3CO* + O* → CH2CO* + OH*", "face": "W(110)", "about": "Part of a network of reactions for the thermal atomic layer deposition of W on itself. The slab was cut from the crystal at rev-vdW-DF2's lattice (a = 3.172 Å), and is 6.7 Å thick, with its lowest 50% of atoms held. In rev-vdW-DF2's tests of this slab with Cl, CO and an adatom, a finer k-mesh than the energies' moved an energy of adsorption by up to 0.04 eV (2.1%), a wider cell (where the site was the same) by 0.010 eV (0.5%), and more held layers by 0.02 eV (0.8%), where the percentages are of those energies' mean size.", "method": "Plane-wave PAW DFT in our DFT code. rev-vdW-DF2 made the structures and vibrations, from starts that learned potentials proposed, and r²SCAN+rVV10, optB88-vdW and RPBE are single points on those structures. optB88-vdW is close kin to rev-vdW-DF2, so their agreement shows little, and RPBE has no dispersion, so it binds large fragments too weakly. A star marks what is adsorbed. Each fragment is alone in its cell on a clean face, where a film that grows is crowded and rough. Energies are electronic, with no zero-point energy unless they say so. The slab is W64, with its lowest 32 atoms held, in a cell of 1.14 nm² by 22.5 Å, with a dipole correction. Its k-mesh is 3×3 for structures and 3×3 for energies, which are extrapolated from a Gaussian smearing of 0.2 eV. Each energy had a search for lower electronic states. rev-vdW-DF2's also tested for a magnet, and the other methods have spin only where it found one. Wavenumbers are with the slab held still, so by the reduced mass the stretch of a bond to one of its atoms is too low, by up to about half where that atom is much the lighter. Reactants and products are each at their lowest found, and apart, from runs that aren't among those timed here. Atoms count as bonded within 1.22 times the sum of their covalent radii plus 0.1 Å, and hollows of different stacking aren't told apart.", "search": "The learned potential PET-MAD began 18 scans and 40 guesses with the bonds half made, and refined the lowest, which it also tried at 24 other places. Another learned potential climbed from 32 copies of the lowest tops. DFT tried 2 of the lowest paths, and a lower one may exist. Moves between sites and conformers are taken to be faster than the step. One calculator jumped between all these structures, which is the likely cause of any warning on its trajectory's energy.", "known_errors": ["Against 15 barriers of small molecules on Ru, Rh, Ir and NiAl, derived from measurements (three are those of functionals that match molecular beams, one of them RPBE), the mean absolute error was 0.41 eV (46% of the mean size) in rev-vdW-DF2, 0.50 (55%) in r²SCAN+rVV10, 0.35 (39%) in optB88-vdW and 0.16 (18%) in RPBE. On average rev-vdW-DF2 put the 7 from the gas 0.56 eV (77%) too low, the 5 splittings on the surface 0.29 eV (31%) too low and the 3 recombinations 0.28 eV (22%) too high. In rev-vdW-DF2, 29 differences between them of over 0.2 eV (0.87 on average) were 58% off, and 86% had the right sign. So rev-vdW-DF2 missed our pass mark (0.2 eV and 25%, with differences under 50% off and 85% right in sign). RPBE met it. Trends between faces are barely tested. No measured case had a halogen, a precursor or a large ligand, or was on Mo or a silicide.", "A random 162 steps were searched again on PET-MAD alone, about three times as hard and from another seed. In rev-vdW-DF2 its top was over 0.1 eV lower (about 14% of a typical barrier) in 24, and that much higher in 11. Only 10 of the lower ones were converged saddles that lead to the products, and those were at most 0.5 eV lower.", "As a test of the program alone, VASP made r²SCAN+rVV10 single points on the same structures for 1099 steps of smaller fragments without spin. Its barriers differed from our DFT code's by a mean 0.004 eV (0.6% of their mean size), and by at most 0.03."], "outcome": "The top is a saddle that was converged on DFT's forces, with a negative curvature along its mode. DFT relaxations from its two sides gave the structures before and after it. Those could stop at 0.05 eV/Å, so either may be a shelf and no true minimum.", "top_above_the_reactants_eV": {"rev-vdW-DF2": 1.47, "r²SCAN+rVV10": 1.53, "optB88-vdW": 1.55, "RPBE": 1.6, "range": "0.13 eV, 8% of their mean size (0.08 eV without RPBE)"}, "reaction_energy_eV": {"rev-vdW-DF2": 1.06, "r²SCAN+rVV10": 1.08, "optB88-vdW": 1.08, "RPBE": 1.16, "range": "0.10 eV, 9% of their mean size (0.02 eV without RPBE)", "signs": "agree"}, "rates": {"about": "By transition-state theory, at kT/h over the highest in free energy of the top and the two sides, with no tunnelling, diffusion or count of equivalent paths. Where two fragments meet, a constant is per site, and is to be multiplied by both coverages. The adsorbate's atoms vibrate harmonically on a rigid slab, with imaginary modes and those under 50 cm⁻¹ raised to that, which understates the entropy of what is loosely bound.", "°C": [200, 300, 400], "forward": {"rev-vdW-DF2_zero_point_change_to_the_top_eV": -0.13, "rev-vdW-DF2_prefactor_over_the_top_at_300_°C_per_s": "1.6e+12", "log10_rate_constant_per_s": {"rev-vdW-DF2": [-2.1, 0.4, 2.2], "r²SCAN+rVV10": [-2.8, -0.2, 1.7], "optB88-vdW": [-3.0, -0.3, 1.5], "RPBE": [-3.5, -0.7, 1.2], "range": [1.4, 1.1, 1.0], "range_without_RPBE": [0.9, 0.7, 0.7]}}, "backward": {"rev-vdW-DF2_zero_point_change_to_the_top_eV": -0.12, "rev-vdW-DF2_prefactor_over_the_top_at_300_°C_per_s": "3.7e+12", "log10_rate_constant_per_s": {"rev-vdW-DF2": [9.4, 10.0, 10.4], "r²SCAN+rVV10": [9.0, 9.6, 10.1], "optB88-vdW": [8.7, 9.4, 9.9], "RPBE": [9.1, 9.7, 10.2], "range": [0.7, 0.6, 0.5], "range_without_RPBE": [0.7, 0.6, 0.5]}}}, "in_rev-vdW-DF2": {"apart": {"CH3CO*": "C to 3 W; O to 2 W", "O*": "O to 3 W", "CH2CO*": "C to 1 W; C to 3 W; O to 2 W", "OH*": "O to 3 W"}, "along_the_path": {"before": {"eV_against_the_top_on_the_structures_mesh": -1.41, "parting_C1–H2_Å": 1.1, "forming_H2–O7_Å": 3.0, "bonded": "C to 3 W; O to 2 W; O to 3 W"}, "top": {"eV_against_the_top_on_the_structures_mesh": 0.0, "parting_C1–H2_Å": 1.51, "forming_H2–O7_Å": 1.19, "bonded": "C to 1 W; H to 1 W; C to 3 W; O to 2 W; O to 3 W"}, "after": {"eV_against_the_top_on_the_structures_mesh": -0.3, "parting_C1–H2_Å": 2.35, "forming_H2–O7_Å": 0.98, "bonded": "C to 1 W; C to 3 W; O to 2 W (×2)"}}, "at_the_top": {"bonds_to_the_slab_Å": {"C1–W(s)": [2.42], "H2–W(s)": [2.12], "C5–W(s)": [2.1, 2.34, 2.51], "O6–W(s)": [2.09, 2.22], "O7–W(s)": [2.06, 2.09, 2.43]}, "own_bonds_Å": {"C1–H3": 1.11, "C1–H4": 1.09, "C1–C5": 1.46, "C5–O6": 1.43, "H2–O7": 1.19}, "bader_charge_e": -2.07, "bader_charges_e": {"C1": -0.3, "H2": 0.42, "H3": 0.06, "H4": 0.05, "C5": -0.1, "O6": -1.06, "O7": -1.14}, "work_function_eV": {"clean": 5.02, "with_it": 4.75}, "d_band_centre_of_the_bonded_atoms_when_clean_eV": 0.0, "largest_move_of_a_slab_atom_Å": 0.14, "wavenumbers_cm-1": "1252i 185 199 270 334 351 367 400 449 541 588 650 817 935 1025 1143 1146 1382 1426 2924 3071", "structure_Å": "C1 0.00 0.00 2.44; H2 1.42 0.24 1.98; H3 0.31 0.78 3.16; H4 -0.16 -0.97 2.93; C5 -1.05 0.46 1.54; O6 -1.48 1.82 1.65; O7 2.40 0.64 1.43; W(s) 0.62 -0.39 0.13; W(s) -0.26 2.29 0.02; W(s) -2.13 -0.48 0.01; W(s) -3.00 2.22 0.08; W(s) 2.46 2.22 0.06; W(s) 3.46 -0.44 0.03"}}, "run_times": ["a search for a fragment's poses with the learned potential PET-MAD (70 atoms): 267 s on 16 vCPUs (AMD EPYC).", "a search for a step's saddles with the learned potential PET-MAD (71 atoms): 2,078 s on 16 vCPUs (Intel Xeon).", "rev-vdW-DF2 search for a saddle and its ends in our DFT code, with the learned potential PET-MAD choosing the steps (71 atoms): 905 s on 16 vCPUs (AMD EPYC).", "rev-vdW-DF2 relaxation of a slab in our DFT code (64 atoms): 78 s on 16 vCPUs (Intel Xeon).", "rev-vdW-DF2 single point on a slab in our DFT code, with a search for lower electronic states, 3 runs (64 to 71 atoms): 35 to 363 s each on 16 vCPUs (AMD EPYC).", "r²SCAN+rVV10 single point on a slab in our DFT code, with a search for lower electronic states, 2 runs (64 to 71 atoms): 196 to 359 s each on 16 vCPUs (Intel Xeon).", "optB88-vdW single point on a slab in our DFT code, with a search for lower electronic states, 2 runs (64 to 71 atoms): 54 to 75 s each on 16 vCPUs (AMD EPYC).", "RPBE single point on a slab in our DFT code, with a search for lower electronic states, 2 runs (64 to 71 atoms): 36 to 77 s each on 16 vCPUs (AMD EPYC).", "searches for saddles and their ends with a learned potential, and not DFT (71 atoms): 15 s on one shared H100.", "rev-vdW-DF2 force constants of an adsorbate by finite differences in our DFT code, 2 runs (71 atoms): 1,410 to 1,883 s each on 16 vCPUs (Intel Xeon)."]}